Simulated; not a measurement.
{"formula": "ScOF", "space_group": "P2_1/c", "property": "band gap", "method": {"name": "HSE06, without phonons or spin–orbit coupling, but for the values that name the coupling", "program": "dft"}, "notes": ["Coordinates of k are in the reciprocal axes of the conventional cell."], "caution": "The crystal's structure or ground state is in some doubt; see the notes after the results.", "structure": {"cell": {"a": 5.167, "b": 5.146, "c": 5.237, "beta": 99.78}, "sites": [["Sc", "4e", 0.1919, 0.0274, 0.2876], ["O", "4e", 0.0441, 0.7462, 0.5124], ["F", "4e", 0.4424, 0.1725, 0.6597]], "relaxed_in": "r²SCAN", "starting_structure": "a calculated one from the Materials Project"}, "values": {"band_gap_eV": 6.4, "gap_type": "indirect", "valence_top_at": "zone-boundary point k = (0, 0.5, 0)", "conduction_bottom_at": "zone-boundary point k = (0.5, 0, 0)", "least_direct_gap_eV": 6.54, "least_direct_gap_at": "zone-boundary point k = (0.5, 0, 0)", "band_gap_with_spin_orbit_eV": 6.4}, "ground_state": {"method": "r²SCAN", "program": "dft", "energy_above_hull_meV_per_atom": 0, "band_gap_eV": 5.04, "magnetic_order": "none"}, "notes_on_the_results": {"notes": ["Spin–orbit coupling doesn't change the gap in r²SCAN on this structure, and so is taken not to change HSE06's.", "The remaining notes are on the crystal's structure and ground state.", "Learned potentials relaxed some other structures of this formula and put them higher, and DFT didn't calculate them, so one may still be lower."], "on_the_method": {"known_error": "In our tests on 19 crystals other than halides to which it gave over 6 eV, HSE06 missed the measured gap, mostly an edge of absorption, by 0.65 eV on average, and was usually too narrow."}}, "run_times": {"this_property": ["HSE06 single point with band energies (12 atoms, 36 k-points, bands at 5 k-points): 62 s on 16 vCPUs (AMD EPYC).", "r²SCAN+SOC single point with band energies (12 atoms, 72 k-points, with a search for the band edges): 73 s on 16 vCPUs (AMD EPYC).", "Together these used 36 vCPU-minutes.", "Of these, the runs added for a study of the band edges with spin–orbit coupling used 19 vCPU-minutes."]}}